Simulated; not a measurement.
{"formula": "Sc2IrGa3", "space_group": "P6_3/mmc", "property": "optical response and colour of a metal", "method": {"name": "r²SCAN", "program": "dft", "known_error": "In our tests on 21 metals, its reflectance near 633 nm missed the measured one by 4 percentage points in the median, but by 19 to 28 in copper, TiN and AuAl₂, and in an earlier test by 38 in VN."}, "notes": ["The spectrum is that of independent particles, without local fields or spin–orbit coupling. The free electrons' damping isn't calculated, but taken as 0.1 eV. The transitions between bands are smeared by 0.1 eV, and their lifetimes, which would smooth peaks and dips, are left out.", "A reflectance is a flat surface's at normal incidence, and the colour is that of its mirror reflection in daylight. They and ε are means over polarisations. The film is free-standing and has that mean ε, and the sunlight is AM1.5G. The sphere is far smaller than the wavelength, and a value for a range is a mean over photon energy. The dip is the lowest clear local minimum from 390 to 750 nm, and its place is only rough."], "caution": "Some of these results are doubtful; see the notes after them.", "values": {"unscreened_plasma_energy_of_free_electrons_eV": null, "polarisation_of_plasmon_and_onset": "none, as they are those of the mean ε", "lowest_plasmon_eV": null, "interband_onset_eV": null, "reflectance_percent": {"450 nm": 46, "550 nm": 53, "633 nm": 50, "650 nm": 51}, "permittivity_at_633_nm": {"ε1": 8.1, "ε2": 21}, "dip_in_reflectance": {"wavelength_nm": 420, "reflectance_percent": 44}, "interband_ε2": {"0.5 eV": 8.6, "0.75 eV": 35, "1 eV": 37, "1.25 eV": 30, "1.5 eV": 24, "2 eV": 21, "3 eV": 15, "5 eV": 12}, "colour_CIELAB": {"L*": 77, "a*": -3, "b*": 6, "C*": 7}, "sunlight_absorbed_by_an_opaque_piece_percent": 47, "daylight_through_a_10_nm_film_percent": 21, "width_of_hyperbolic_range_eV": 0.0, "absorption_of_a_small_sphere_in_water_um2_per_um3": {"400 to 700 nm": 12, "700 to 1350 nm": 3.7}, "mean_interband_ε2_from_800_to_2500_nm": 30}, "structure": {"cell": {"a": 5.236, "c": 8.379}, "sites": [["Sc", "4f", "1/3", "2/3", 0.0534], ["Ir", "2a", 0, 0, 0], ["Ga", "6h", 0.831, 0.662, 0.25]], "relaxed_in": "r²SCAN", "starting_structure": "a calculated one from the Open Quantum Materials Database"}, "ground_state": {"method": "r²SCAN", "program": "dft", "energy_above_hull_meV_per_atom": 24, "magnetic_order": "none"}, "notes_on_the_results": {"notes": ["In this method it is a semimetal, whose few free carriers depend on how the Fermi level is smeared. Their plasma energy comes out about 1.0 eV (0.8 across c and 1.2 along c), which is too rough to count as a value, and the plasmon gets none either.", "Up to 8 eV, the mean ε₂ of the transitions between bands has a local peak of 39 at 1.0 eV. It is already over 1 at 0.3 eV, the lowest energy that is looked at, so no onset is given.", "The absorption of a small sphere of it in water has no strong, clear peak between 0.5 and 5 eV, but rises to 45 μm² per μm³ by 5 eV. The sphere's plasmon needs ε₁ near −3.5 and a small ε₂.", "From 4.33 eV to 4.41 eV, ε₁ is negative for one polarisation and positive for another. But to count as hyperbolic it has to be larger in size than ε₂ in both, and no such range is 0.05 eV wide. Within that stretch it comes nearest at 4.38 eV, where ε is −0.90 + 15i across c and 1.4 + 19i along c.", "The remaining notes are on the crystal's structure and ground state.", "The ground state's bands, in r²SCAN, touch or overlap only slightly, and that functional can close a real gap.", "Spin–orbit coupling takes the ground state's density of states at the Fermi level from 0.16 to 0.19 per eV per atom."]}, "run_times": {"this_property": ["r²SCAN single point with independent-particle optics (12 atoms, 486 k-points, 170 bands, k·p interpolation between the k-points): 2.2 min on 4 vCPUs (AMD EPYC)."]}}